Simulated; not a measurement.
{"material": "amorphous Sc₀.₇Al₀.₃O₀.₉₁N₀.₃₉ on GaN", "family": "amorphous insulators on GaN and silicon carbide", "design": {"channel": "GaN", "host": "Sc", "guest": "Al", "share": 0.3, "nitrogen": 0.3}, "what": "one cell of amorphous Sc₀.₇Al₀.₃O₀.₉₁N₀.₃₉", "formula": "Al15Sc35N20O45", "method": "Quenched from the melt with the learned potential PET-MAD, which also gave the vibrations, and relaxed with its cell in r²SCAN (our DFT code). The gap with vibrations is from one snapshot, so its difference from the gap at rest is noisy. A gap is at Γ. It passes over one filled level for every 20 anions, and up to as many empty ones that are spread over fewer than ten atoms. The optical permittivity is from r²SCAN in VASP.", "check_against_measurements": {"summary": "Barriers for holes were compared with 18 photoemission values from three groups, mostly of simple oxides on GaN. A change of insulator within one group's values was 0.63 eV off, against 1.03 eV for predicting no change, but among the metal oxides alone it was hardly better than predicting no change. Barriers for electrons failed the same check (1.6 eV off, no better than no change), and oxynitrides, the interface's own dipole and the other properties are unchecked.", "properties": {"barrier for holes": {"bar": "missed, with an error in a change of 0.63 eV, where 0.5 was allowed and predicting no change gives 1.03", "least_change_taken_as_resolved": "0.65 eV"}}, "failed": {"barrier for electrons": "an error in a change of 1.63 eV, against a bar of 0.50 and 1.60 for predicting no change"}}, "known_limit": "Against 12 measured cases on GaN and SiC, ten of this method's conduction edges were within about 0.8 eV, as often high as low. MgO's was about 3 eV too low, and that of an oxide of Al and Ti 1.5 eV too high. So a change in the barrier for electrons between insulators was no better than predicting none.", "caveats": ["By our own rule, a cell is partly crystallised if its cations' strongest Bragg peak is over half a perfect crystal's. Glassy ones have 0.15 to 0.4 of it, and some lie between.", "The hybrid's gaps of these glasses can miss those of real films by about 2 eV either way. Silica's is 9.9 eV against a measured 8.9 (Afanas'ev and Stesmans, 2000), and MgO's barriers on GaN are 2.3 eV for holes and 0.1 for electrons, against a measured 1.2 and 2.8 (Supardan and colleagues, 2019)."], "quench_ps": 14.7, "partly_crystallised": false, "gap_ev": {"r2scan": 3.125, "hse06": 4.028, "dielectric_dependent_pbe0": 4.502, "dielectric_dependent_pbe0_with_vibrations": 4.023}, "cations": {"Al": {"anions_around": 4.067, "median_bond_angstrom": 1.829}, "Sc": {"anions_around": 5.657, "median_bond_angstrom": 2.141}}, "largest_force_left_ev_angstrom": 0.054, "structure_from_learned_potential": {"lattice_angstrom": [[11.248, 0.0, 0.0], [0.0, 11.248, 0.0], [0.0, 0.0, 11.248]], "sites_fractional": [["Al", 0.0439, 0.1553, 0.6217], ["O", 0.4335, 0.0701, 0.8028], ["O", 0.2156, 0.3996, 0.7267], ["O", 0.2251, 0.6003, 0.2357], ["N", 0.3167, 0.6813, 0.6921], ["O", 0.5046, 0.3064, 0.7499], ["Al", 0.8176, 0.076, 0.2897], ["Al", 0.3633, 0.6828, 0.2725], ["N", 0.9322, 0.6307, 0.3965], ["Sc", 0.793, 0.9988, 0.542], ["N", 0.6626, 0.5824, 0.0278], ["O", 0.9884, 0.4131, 0.7898], ["Sc", 0.348, 0.3605, 0.6018], ["Sc", 0.144, 0.4688, 0.1304], ["Sc", 0.5334, 0.6136, 0.4734], ["O", 0.59, 0.0552, 0.4875], ["O", 0.9546, 0.1901, 0.9066], ["Sc", 0.1794, 0.7337, 0.0811], ["Sc", 0.9042, 0.7908, 0.7875], ["O", 0.0715, 0.8872, 0.0427], ["Sc", 0.8495, 0.3446, 0.9104], ["Al", 0.7185, 0.316, 0.2417], ["N", 0.9976, 0.3013, 0.5568], ["O", 0.448, 0.5476, 0.3224], ["Al", 0.8396, 0.2758, 0.5024], ["Sc", 0.9718, 0.2491, 0.1152], ["O", 0.1489, 0.7569, 0.4851], ["N", 0.5021, 0.9474, 0.2862], ["O", 0.6849, 0.0308, 0.7003], ["N", 0.8748, 0.6847, 0.9434], ["O", 0.1394, 0.1455, 0.0435], ["N", 0.7943, 0.3141, 0.0902], ["Sc", 0.0143, 0.5646, 0.8951], ["O", 0.0268, 0.3901, 0.0083], ["Sc", 0.58, 0.4353, 0.9437], ["Sc", 0.325, 0.4885, 0.8703], ["O", 0.2675, 0.8159, 0.2294], ["N", 0.2656, 0.3411, 0.4381], ["O", 0.7367, 0.5788, 0.2716], ["Sc", 0.0738, 0.6933, 0.3083], ["Al", 0.8009, 0.5292, 0.4076], ["O", 0.7068, 0.2801, 0.5952], ["Sc", 0.4015, 0.3746, 0.2997], ["N", 0.5551, 0.7668, 0.6107], ["N", 0.5152, 0.5597, 0.8133], ["N", 0.2304, 0.0432, 0.2937], ["Sc", 0.8137, 0.7797, 0.3758], ["Al", 0.0686, 0.4164, 0.6566], ["O", 0.0165, 0.6307, 0.1448], ["O", 0.0296, 0.8713, 0.3091], ["Al", 0.4411, 0.217, 0.8624], ["Sc", 0.1599, 0.9336, 0.4232], ["Sc", 0.2927, 0.1633, 0.4234], ["Sc", 0.5702, 0.162, 0.635], ["O", 0.7234, 0.7387, 0.7773], ["Al", 0.7323, 0.6185, 0.8858], ["N", 0.4922, 0.7196, 0.1684], ["O", 0.9255, 0.9483, 0.8702], ["Sc", 0.0854, 0.0334, 0.8977], ["Sc", 0.1226, 0.291, 0.8697], ["Al", 0.5599, 0.0953, 0.329], ["O", 0.3624, 0.0209, 0.0755], ["Sc", 0.367, 0.9276, 0.9247], ["O", 0.3825, 0.1771, 0.5875], ["O", 0.2844, 0.3499, 0.1679], ["O", 0.9106, 0.0795, 0.6543], ["O", 0.22, 0.9302, 0.8146], ["N", 0.8448, 0.8118, 0.5753], ["O", 0.1479, 0.0763, 0.5303], ["N", 0.1388, 0.1481, 0.7576], ["N", 0.0383, 0.6855, 0.7501], ["O", 0.4315, 0.4998, 0.0215], ["N", 0.3107, 0.7672, 0.9716], ["O", 0.6293, 0.763, 0.3833], ["O", 0.5763, 0.3796, 0.2284], ["Sc", 0.6382, 0.9031, 0.8113], ["Sc", 0.8261, 0.0954, 0.8134], ["N", 0.1843, 0.5719, 0.9506], ["Sc", 0.6769, 0.1665, 0.0446], ["Sc", 0.6304, 0.4407, 0.6685], ["Sc", 0.2049, 0.7378, 0.8167], ["O", 0.047, 0.3562, 0.2435], ["O", 0.3879, 0.7305, 0.4279], ["Sc", 0.8282, 0.6403, 0.1188], ["Sc", 0.0076, 0.6762, 0.5657], ["O", 0.8005, 0.3715, 0.3775], ["O", 0.7801, 0.9471, 0.3679], ["O", 0.5004, 0.8138, 0.8569], ["O", 0.4393, 0.1972, 0.326], ["O", 0.7143, 0.9912, 0.9543], ["O", 0.3224, 0.9161, 0.5468], ["O", 0.3058, 0.2862, 0.9161], ["O", 0.4858, 0.4601, 0.5568], ["Al", 0.4724, 0.6976, 0.7349], ["Sc", 0.0925, 0.3892, 0.4139], ["O", 0.7228, 0.2267, 0.872], ["N", 0.9148, 0.0623, 0.1569], ["Sc", 0.3116, 0.2002, 0.0845], ["N", 0.6826, 0.1537, 0.2416], ["Al", 0.7127, 0.7182, 0.6137], ["O", 0.8582, 0.1394, 0.43], ["Sc", 0.2765, 0.0504, 0.6815], ["Al", 0.5984, 0.8221, 0.2353], ["Sc", 0.5031, 0.8842, 0.4728], ["Al", 0.3522, 0.9531, 0.2201], ["N", 0.712, 0.5661, 0.5452], ["O", 0.7579, 0.8096, 0.1704], ["O", 0.7409, 0.4705, 0.8245], ["O", 0.0909, 0.5195, 0.5438], ["Al", 0.2935, 0.7554, 0.5524], ["Sc", 0.8628, 0.9157, 0.0492], ["O", 0.5133, 0.2328, 0.0009], ["Sc", 0.087, 0.9987, 0.1792], ["Sc", 0.4729, 0.6786, 0.9938], ["Sc", 0.5803, 0.5526, 0.1911]]}, "structure_after_r2scan": {"lattice_angstrom": [[11.116, -0.021, -0.049], [-0.021, 11.321, -0.091], [-0.049, -0.091, 11.259]], "sites_fractional": [["Al", 0.0425, 0.1579, 0.6253], ["O", 0.4294, 0.0716, 0.8036], ["O", 0.2171, 0.4004, 0.7286], ["O", 0.2244, 0.5982, 0.2394], ["N", 0.3153, 0.69, 0.6858], ["O", 0.5045, 0.3093, 0.7578], ["Al", 0.8171, 0.0762, 0.2887], ["Al", 0.3633, 0.6817, 0.2717], ["N", 0.9317, 0.6323, 0.3911], ["Sc", 0.7892, 0.0057, 0.5413], ["N", 0.6663, 0.5841, 0.0219], ["O", 0.9898, 0.4144, 0.7929], ["Sc", 0.3501, 0.3612, 0.6056], ["Sc", 0.1432, 0.4666, 0.135], ["Sc", 0.5341, 0.613, 0.4672], ["O", 0.5874, 0.0607, 0.4872], ["O", 0.9542, 0.1909, 0.9087], ["Sc", 0.1795, 0.7334, 0.078], ["Sc", 0.9072, 0.7936, 0.7847], ["O", 0.0708, 0.8848, 0.0435], ["Sc", 0.8487, 0.3438, 0.9135], ["Al", 0.7188, 0.3155, 0.2429], ["N", 0.9988, 0.3022, 0.5608], ["O", 0.4465, 0.5475, 0.3198], ["Al", 0.8409, 0.2771, 0.5023], ["Sc", 0.9728, 0.2462, 0.1149], ["O", 0.1479, 0.7574, 0.4817], ["N", 0.5026, 0.9435, 0.2869], ["O", 0.6814, 0.0326, 0.6987], ["N", 0.8785, 0.6995, 0.9479], ["O", 0.1405, 0.1452, 0.0495], ["N", 0.7931, 0.3124, 0.0915], ["Sc", 0.0134, 0.5673, 0.8993], ["O", 0.0261, 0.3891, 0.0104], ["Sc", 0.5831, 0.4408, 0.9266], ["Sc", 0.3252, 0.4851, 0.8762], ["O", 0.2646, 0.8121, 0.2286], ["N", 0.2639, 0.3374, 0.443], ["O", 0.7316, 0.5683, 0.264], ["Sc", 0.0756, 0.6947, 0.3048], ["Al", 0.7998, 0.5309, 0.401], ["O", 0.7069, 0.2824, 0.5946], ["Sc", 0.4016, 0.3722, 0.3086], ["N", 0.5584, 0.7731, 0.6139], ["N", 0.5056, 0.5593, 0.8083], ["N", 0.2263, 0.0364, 0.3004], ["Sc", 0.8264, 0.7913, 0.3764], ["Al", 0.0689, 0.4192, 0.6597], ["O", 0.0164, 0.6262, 0.1417], ["O", 0.0187, 0.8693, 0.3109], ["Al", 0.4391, 0.2168, 0.8654], ["Sc", 0.1509, 0.9347, 0.4266], ["Sc", 0.2918, 0.1597, 0.428], ["Sc", 0.5697, 0.1649, 0.6383], ["O", 0.7276, 0.7335, 0.7721], ["Al", 0.7419, 0.6239, 0.8857], ["N", 0.4932, 0.7146, 0.1692], ["O", 0.9284, 0.9506, 0.8674], ["Sc", 0.0864, 0.0363, 0.9012], ["Sc", 0.1227, 0.2933, 0.8702], ["Al", 0.5583, 0.0938, 0.3273], ["O", 0.3548, 0.0164, 0.0798], ["Sc", 0.3685, 0.9284, 0.9256], ["O", 0.3834, 0.1793, 0.591], ["O", 0.2875, 0.3518, 0.1708], ["O", 0.9067, 0.0854, 0.6564], ["O", 0.2186, 0.9301, 0.8156], ["N", 0.8484, 0.8168, 0.5739], ["O", 0.1452, 0.077, 0.5347], ["N", 0.1399, 0.1483, 0.7611], ["N", 0.0368, 0.6813, 0.749], ["O", 0.4404, 0.4976, 0.0232], ["N", 0.3128, 0.7677, 0.9692], ["O", 0.6355, 0.7614, 0.3861], ["O", 0.5741, 0.3751, 0.2385], ["Sc", 0.6391, 0.8973, 0.7998], ["Sc", 0.8237, 0.0951, 0.8162], ["N", 0.1855, 0.5736, 0.9507], ["Sc", 0.6765, 0.1625, 0.0459], ["Sc", 0.6369, 0.4441, 0.659], ["Sc", 0.2055, 0.7384, 0.8134], ["O", 0.0481, 0.3547, 0.2447], ["O", 0.3905, 0.7322, 0.4261], ["Sc", 0.8254, 0.6404, 0.123], ["Sc", 0.0089, 0.6736, 0.5629], ["O", 0.804, 0.3722, 0.3786], ["O", 0.7719, 0.9524, 0.3676], ["O", 0.5037, 0.8133, 0.8588], ["O", 0.4322, 0.1906, 0.3192], ["O", 0.7151, 0.9879, 0.9486], ["O", 0.3231, 0.9198, 0.5429], ["O", 0.3055, 0.2896, 0.9205], ["O", 0.489, 0.4572, 0.5499], ["Al", 0.4712, 0.6987, 0.7324], ["Sc", 0.0901, 0.3868, 0.4165], ["O", 0.7184, 0.228, 0.8733], ["N", 0.9126, 0.0602, 0.1544], ["Sc", 0.3198, 0.2016, 0.089], ["N", 0.6815, 0.1541, 0.2413], ["Al", 0.7162, 0.7207, 0.6079], ["O", 0.8606, 0.1408, 0.4294], ["Sc", 0.2764, 0.0493, 0.684], ["Al", 0.601, 0.8168, 0.2387], ["Sc", 0.5061, 0.8854, 0.472], ["Al", 0.3491, 0.9498, 0.223], ["N", 0.7145, 0.5679, 0.5419], ["O", 0.7593, 0.8075, 0.1725], ["O", 0.7448, 0.4759, 0.8212], ["O", 0.0898, 0.5184, 0.5456], ["Al", 0.294, 0.7611, 0.5476], ["Sc", 0.8628, 0.9074, 0.044], ["O", 0.5063, 0.2181, 0.0073], ["Sc", 0.0867, 0.9984, 0.1782], ["Sc", 0.4768, 0.6804, 0.992], ["Sc", 0.5725, 0.541, 0.1795]]}, "run_times": ["r²SCAN and HSE06 on the channel's crystal in our DFT code (4 atoms): 11 s on 16 vCPUs (Intel Xeon).", "melt, quench and vibrations of the glass with PET-MAD, 6 runs (115 atoms): 3,488 to 3,741 s each on 4 vCPUs (AMD EPYC).", "r²SCAN relaxation of the glass in our DFT code, 6 runs (115 atoms): 104 to 946 s each on 16 vCPUs (AMD EPYC, Intel Xeon).", "levels of the glass in our DFT code, once with HSE06 and twice with dielectric-dependent PBE0, 6 runs (115 atoms): 232 to 732 s each on 16 vCPUs (AMD EPYC, Intel Xeon).", "melt and quench of the insulator on the channel with PET-MAD, 10 runs (298 atoms): 1,463 to 2,697 s each on 16 vCPUs (AMD EPYC).", "r²SCAN relaxation of the stack in our DFT code, 10 runs (388 atoms): 318 to 894 s each on 16 vCPUs (AMD EPYC, Intel Xeon)."]}